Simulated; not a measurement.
{"formula": "BaSr7Ca4", "space_group": "Cm", "property": "plasma frequency and Fermi velocity", "method": {"name": "r²SCAN", "program": "The DFT code and BoltzTraP2 26.3.1", "known_error": "In our tests on 28 metals, its plasma frequencies missed the measured ones by 13% in the median and were mostly too high, most of all in the magnets Fe and FeSn, at 1.7 and 2.6 times the measured."}, "notes": ["BoltzTraP2 interpolated the bands from 6166 irreducible k-points. The sums over the Fermi surface are at 300 K, without spin–orbit coupling. The plasma frequency is Drude's, unscreened. All electrons are taken to have one mean free path λ, which isn't calculated. Correlations that make electrons heavier are left out.", "These are the figures of the magnetic order that is given, and can change much with that order."], "values": {"plasma_frequency_eV": 0.77, "rms_fermi_velocity_1e5_m_per_s": 1.5, "resistivity_times_mean_free_path_1e-16_ohm_m2": 142, "lowest_plasma_frequency_eV": 0.47, "highest_plasma_frequency_eV": 1.1, "resistivity_times_mean_free_path_along_best_axis_1e-16_ohm_m2": 77.4, "resistivity_times_mean_free_path_along_worst_axis_1e-16_ohm_m2": 294, "spin_polarisation_of_current_percent": 16}, "structure": {"cell": {"a": 22.925, "b": 4.042, "c": 14.137, "beta": 104.25}, "sites": [["Ba", "2a", 0, 0, 0], ["Sr", "2a", 0.0373, 0, 0.7341], ["Sr", "2a", 0.1433, 0, 0.2419], ["Sr", "2a", 0.3318, 0, 0.0009], ["Sr", "2a", 0.4706, 0, 0.2563], ["Sr", "2a", 0.6672, 0, 0.9763], ["Sr", "2a", 0.741, 0, 0.4928], ["Sr", "2a", 0.8648, 0, 0.7423], ["Ca", "2a", 0.0777, 0, 0.4872], ["Ca", "2a", 0.2069, 0, 0.734], ["Ca", "2a", 0.412, 0, 0.501], ["Ca", "2a", 0.808, 0, 0.2521]], "relaxed_in": "r²SCAN", "starting_structure": "a calculated one from the Alexandria database"}, "ground_state": {"method": "r²SCAN", "program": "dft", "energy_above_hull_meV_per_atom": null, "magnetic_order": "ferrimagnetic"}, "notes_on_the_results": {"notes": ["The plasma frequency is 1.10 eV along b, 0.57 along [10−1] and 0.47 at 26° from [101], with a root mean square of 0.77.", "The resistivity times λ is 77.4 × 10⁻¹⁶ Ω m² along b, 206 at 9° from [10−1] and 294 at 19° from [101], with a harmonic mean of 142.", "The mean plasma frequency is 0.50 eV for the spin of the positive moments and 0.58 eV for the spin of the negative moments, which add in squares. In these sums the two spins have 0.27 and 0.26 states per eV and atom, with root-mean-square velocities of 1.35 and 1.64 × 10⁵ m/s. With one relaxation time, the current's spin polarisation is 16%, in favour of the spin of the negative moments.", "The remaining notes are on the crystal's structure and ground state.", "The spin density's absolute value adds up to 6.48 μB per formula unit, and the moments within atomic spheres, without their signs, to 0.18. Before it's relaxed, this state lies 33 meV per atom below the one without spin. DFT often gives a metal weak moments that the real one lacks, so this one's may not be real.", "The energy above the hull has no value, since the competing phases weren't searched for spins that no one atom holds, which could lower them too."]}, "run_times": {"this_property": ["r²SCAN single point with band energies (12 atoms, 144 k-points, bands at 43 k-points, spin-polarised): 26 min on 4 vCPUs (Intel Xeon).", "r²SCAN single point with band energies, 18 runs (12 atoms, 144 k-points, spin-polarised): from 4.7 min (bands at 676 k-points) to 15 min (bands at 881 k-points) on 16 vCPUs (Intel Xeon), summing to 2.8 h.", "BoltzTraP2, band interpolation and Boltzmann transport, 4 runs (12 atoms): from 5 s (28 bands, 295 irreducible k-points) to 7 s (28 bands, 841 irreducible k-points) on 4 vCPUs, summing to 25 s.", "BoltzTraP2, band interpolation and Boltzmann transport (12 atoms, 28 bands, 2,029 irreducible k-points): 34 s on 16 vCPUs (Intel Xeon).", "BoltzTraP2, band interpolation and Boltzmann transport (12 atoms, 28 bands, 6,166 irreducible k-points): 2.0 min on 32 vCPUs (Intel Xeon).", "Together these used 47 vCPU-hours."]}}